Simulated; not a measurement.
{"formula": "Y2ScInS6", "space_group": "R3", "property": "point defect", "of": {"defect": "Sn on In's site"}, "method": {"name": "DD-RSH-CAM supercell at one k-point, with the atoms held where r²SCAN left them after a search in PBEsol, and corrected for its size", "program": "VASP 6.6.1, with our DFT code for the band gap and the permittivities, and pydefect 0.10.1 for the correction", "known_error": "Seventeen donors' levels were 0.19 eV from measured ones on average, but the six deeper than 0.1 eV were 0.4 off and the worst 1.7."}, "notes": ["Charges from +1 to −1 were calculated, in a supercell of 50 atoms whose images lie 9.8 Å apart. There, at one mean-value k-point, away from Γ, VASP relaxed eleven defect structures with PBEsol, and then, with r²SCAN, the best at each charge that the defect held. A relaxation stops, often at its first step in the second functional, once it is predicted to gain under 4 meV more in the first or 8 meV in the second, and that gain is counted. One that runs out of steps may have up to 50 meV left. The size correction (after Kumagai and Oba) uses a static permittivity of 18 to 20 by axis.", "Only the nearest neighbours are listed, so longer bonds may be left out.", "The remaining notes are on the crystal's structure and ground state.", "The gap in r²SCAN is typically 20 to 30% too narrow, by our tests."], "caution": "Some of these results are doubtful; see the notes after them.", "structure": {"cell": {"a": 6.731, "c": 17.961}, "sites": [["Y", "3a", 0, 0, 0], ["Y", "3a", 0, 0, 0.4954], ["Sc", "3a", 0, 0, 0.6978], ["In", "3a", 0, 0, 0.2024], ["S", "9b", 0.0415, 0.348, 0.7683], ["S", "9b", 0.0427, 0.684, 0.2684]], "relaxed_in": "r²SCAN", "starting_structure": "a calculated one from the Alexandria database"}, "values": {"host_band_gap_eV": 3.08, "stable_charges": [1, 0, -1], "transition_levels": [{"charges": "+1/0", "above_valence_band_eV": 1.99, "below_conduction_band_eV": 1.09}, {"charges": "0/-1", "above_valence_band_eV": 2.0, "below_conduction_band_eV": 1.09}]}, "ground_state": {"method": "r²SCAN", "program": "our DFT code", "energy_above_hull_meV_per_atom": 52, "magnetic_order": "none"}, "notes_on_the_results": {"notes": ["VASP then ran DD-RSH-CAM on three of the defect's structures and on the perfect cell, with the atoms held. Those are the states that were stable in r²SCAN or might become so, and the hybrid hasn't tested any other charge. The valence-band top is the perfect cell's highest level, moved by r²SCAN's step from its k-point to the true top, and the gap of 3.1 eV is DD-RSH-CAM's by our DFT code. DD-RSH-CAM's share of exact exchange falls from 100% at short range to 15% at long range, which is the inverse of the crystal's electronic permittivity, and is half way between at 0.4 Å.", "As the Fermi level rises through the gap, the defect's charge goes from +1 to 0, then −1. (+1/0) lies 1.99 eV above the valence-band top and 1.09 eV below the conduction-band bottom. (0/−1) lies 2.00 eV above the valence-band top and 1.09 eV below the conduction-band bottom.", "Counting from the valence-band top, the study from r²SCAN's energies, in HSE06's gap of 2.6 eV, has (+1/0) at 1.72 eV; (0/−1) at 1.75 eV. That puts (+1/0) 0.93 eV and (0/−1) 0.90 eV below HSE06's conduction-band bottom.", "At a charge of +1, it has 6 S at 2.53 to 2.67 Å, where In had 6 S at 2.57 to 2.74 Å. At a charge of 0, with one unpaired electron and 38% of the atoms' spin on one Sn, it has 6 S at 2.61 to 2.77 Å, where In had 6 S at 2.57 to 2.74 Å. At a charge of −1, it has 6 S at 2.70 to 2.88 Å, where In had 6 S at 2.57 to 2.74 Å.", "The charge 0 is stable by only 0.01 eV, which is within this method's error, so it may not be stable at all."]}, "run_times": {"this_property": ["Our DFT code, r²SCAN DFPT permittivity and Born charges with their ground state (10 atoms, 4×4×4 k-mesh, further k-points of its own for the field's response): 7 s on 16 vCPUs (AMD EPYC).", "Our DFT code, RPA@r²SCAN dielectric matrix at one q-point with its ground state (10 atoms, 4 k-points, 980 empty bands, 150 eV screening cutoff): 20 s on 16 vCPUs (Intel Xeon).", "Our DFT code, DD-RSH-CAM single point (10 atoms, 50 k-points): 65 s on 16 vCPUs (Intel Xeon).", "Our DFT code, DD-RSH-CAM's screened stand-in single point with band energies (10 atoms, 50 k-points, bands at 2 k-points): 53 s on 16 vCPUs (AMD EPYC).", "Our DFT code, r²SCAN single point (10 atoms, 50 k-points): 8 s on 4 vCPUs (Intel Xeon).", "Our DFT code, HSE06 single point with band energies (10 atoms, 50 k-points, bands at 2 k-points): 43 s on 16 vCPUs (AMD EPYC).", "Our DFT code, r²SCAN single point with band energies (10 atoms, 98 k-points, bands at 4 k-points): 13 s on 4 vCPUs (Intel Xeon).", "Our DFT code, r²SCAN DFPT Γ-point phonons, permittivity and Born charges with their ground state (10 atoms, 4×4×4 k-mesh, further k-points of its own for the field's response): 39 s on 16 vCPUs (Intel Xeon).", "pydefect, finite-size charge corrections, 12 runs: 2 s each on 4 vCPUs, summing to 24 s.", "Its runs, timed or not, include those on the perfect crystal, and the semilocal search for the defect's structures."]}}